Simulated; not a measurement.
{"formula": "ZrNbSnC", "space_group": "P-3m1", "property": "orbital make-up of the electronic states", "method": {"name": "r²SCAN, with Löwdin's projections of the states", "program": "our DFT code", "known_error": "In our tests on 61 crystals, our DFT code and VASP agreed within 0.05 eV on a centre and 1 point on a share nine times in ten, but another choice of orbitals often changes a share by 10 to 60% of itself, and typically moves a centre by 0.1 eV, or by 0.3 for an early metal's d and 0.7 for a metal's p."}, "notes": ["Our DFT code projects the states on free atoms' orbitals, made orthogonal by Löwdin's method, and our own script averages over energy, so counts and shares are approximate.", "A shell's centre is the mean energy of the middle 80% of its filled states, over all its element's atoms, and its marks are the means around their 10% and 90% points. Its count includes its share of the bonds, so a formally empty shell has one too.", "Energies are from the Fermi level, and states are counted down to −17 eV. A shell may have gaps between its marks, so its centre is a mean and needn't be a level. Weight in a distant band can pull a mark far out, and the centre too.", "Densities of states are of both spins, and are converged to about 5%, except beside narrow peaks and in dips. Those at the Fermi level are averaged over about 0.1 eV, so beside a steep edge they take in its tail.", "The rest of the states lies in shells that aren't named, such as most elements' outer s, or in no orbital, as between the atoms. Most metals' empty p shells aren't projected on, so their neighbours' counts and shares take in part of that weight.", "These states are calculated without spin–orbit coupling, which would split Sn 5p."], "structure": {"cell": {"a": 3.325, "c": 14.165}, "sites": [["Zr", "2d", "1/3", "2/3", 0.0894], ["Nb", "2d", "1/3", "2/3", 0.4215], ["Sn", "2d", "1/3", "2/3", 0.7398], ["C", "1a", 0, 0, 0], ["C", "1b", 0, 0, 0.5]], "relaxed_in": "r²SCAN", "starting_structure": "a calculated one from the Open Quantum Materials Database"}, "values": {"filled_shells": {"Zr 4d": {"electrons_per_atom": 3.0, "centre_eV": -2.88, "lower_mark_eV": null, "upper_mark_eV": -0.7}, "Nb 4d": {"electrons_per_atom": 4.2, "centre_eV": -3.11, "lower_mark_eV": null, "upper_mark_eV": -0.5}, "Sn 5s": {"electrons_per_atom": 1.4, "centre_eV": -7.79, "lower_mark_eV": -10.1, "upper_mark_eV": -3.8}, "Sn 5p": {"electrons_per_atom": 2.7, "centre_eV": -3.25, "lower_mark_eV": null, "upper_mark_eV": -1.3}, "C 2p": {"electrons_per_atom": 3.2, "centre_eV": -4.0, "lower_mark_eV": -5.4, "upper_mark_eV": -2.6}}, "states_at_the_fermi_level_per_eV_per_atom": 0.35, "mean_states_per_eV_per_atom_in_ranges_from_the_fermi_level": {"−1.5 to 0 eV": 0.37, "−0.3 to 0 eV": 0.4, "0 to 0.3 eV": 0.36, "0 to 1.5 eV": 0.52}, "shares_at_the_fermi_level_percent": {"Nb 4d": 43, "Zr 4d": 31, "Sn 5p": 15, "C 2p": 5, "Sn 5s": 2, "the rest": 4}, "states_at_the_fermi_level_per_eV_per_atom_of_its_element": {"Zr 4d": 0.44, "Nb 4d": 0.61, "Sn 5s": 0.031, "Sn 5p": 0.21, "C 2p": 0.077}}, "ground_state": {"method": "r²SCAN", "program": "our DFT code", "energy_above_hull_meV_per_atom": 4, "magnetic_order": "none"}, "notes_on_the_results": {"notes": ["Part of Zr 4d lies far down, among the s bands, which pull its lower mark down to −7.7 eV, so that isn't given as a value.", "Part of Nb 4d lies far down, among the s bands, which pull its lower mark down to −7.6 eV, so that isn't given as a value.", "Part of Sn 5p lies far down, among the s bands, which pull its lower mark down to −7.3 eV, so that isn't given as a value.", "Within 1.5 eV of the Fermi level the density of states, per eV and atom and averaged over about 0.1 eV, is highest (0.69) at +1.45 eV. Within 1.5 eV of the Fermi level it is lowest (0.28) at −1.35 eV."]}, "run_times": {"this_property": ["Our DFT code, r²SCAN single point with density of states (8 atoms, 432 k-points, 2,645-point k-mesh for the density of states): 14 s on 16 vCPUs (AMD EPYC)."]}}